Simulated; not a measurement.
{"formula": "CaLa2ScSe4", "space_group": "P2/m", "property": "orbital make-up of the electronic states", "method": {"name": "r²SCAN+rVV10, with Löwdin's projections of the states", "program": "our DFT code", "known_error": "In our tests on 61 crystals, our DFT code and VASP agreed within 0.05 eV on a centre and 1 point on a share nine times in ten, but another choice of orbitals often changes a share by 10 to 60% of itself, and typically moves a centre by 0.1 eV, or by 0.3 for an early metal's d and 0.7 for a metal's p."}, "notes": ["Our DFT code projects the states on free atoms' orbitals, made orthogonal by Löwdin's method, and our own script averages over energy, so counts and shares are approximate.", "A shell's centre is the mean energy of the middle 80% of its filled states, over all its element's atoms, and its marks are the means around their 10% and 90% points. Its count includes its share of the bonds, so a formally empty shell has one too.", "Energies are from the Fermi level, and states are counted down to −12 eV, or −17 for La 5d, Sc 3d and Se 4p. A shell may have gaps between its marks, so its centre is a mean and needn't be a level. Weight in a distant band can pull a mark far out, and the centre too.", "Densities of states are of both spins, and are converged to about 5%, except beside narrow peaks and in dips. Those at the Fermi level are averaged over about 0.1 eV, so beside a steep edge they take in its tail.", "The rest of the states lies in shells that aren't named, such as most elements' outer s, or in no orbital, as between the atoms. Most metals' empty p shells aren't projected on, so their neighbours' counts and shares take in part of that weight.", "The empty d shell of Ca is projected on for the shares, and not for the counts.", "The d shells of Ca, La and Sc are wide enough to take in part of the neighbours' states, so their weight in the filled states and at the Fermi level can be too high.", "The f shell of La is empty in the free atom, so its count is mixed in from other states, and its weight in the filled states and at the Fermi level depends much on the projection.", "These states are calculated without spin–orbit coupling, which would split Se 4p."], "values": {"filled_shells": {"La 5d": {"electrons_per_atom": 2.2, "centre_eV": null, "lower_mark_eV": null, "upper_mark_eV": -0.3}, "La 4f": {"electrons_per_atom": 0.2, "centre_eV": -2.54, "lower_mark_eV": -4.9, "upper_mark_eV": -0.1}, "Sc 3d": {"electrons_per_atom": 1.8, "centre_eV": -3.04, "lower_mark_eV": null, "upper_mark_eV": -0.2}, "Se 4p": {"electrons_per_atom": 4.7, "centre_eV": -4.54, "lower_mark_eV": -5.7, "upper_mark_eV": -3.7}}, "states_at_the_fermi_level_per_eV_per_atom": 0.5, "mean_states_per_eV_per_atom_in_ranges_from_the_fermi_level": {"−1.5 to 0 eV": 0.25, "−0.3 to 0 eV": 0.41, "0 to 0.3 eV": 0.58, "0 to 1.5 eV": 1.36}, "shares_at_the_fermi_level_percent": {"La 5d": 47, "Sc 3d": 26, "La 4f": 9, "Se 4p": 7, "Ca 3d": 5, "the rest": 5}, "states_at_the_fermi_level_per_eV_per_atom_of_its_element": {"Ca 3d": 0.22, "La 5d": 0.94, "La 4f": 0.18, "Sc 3d": 1.05, "Se 4p": 0.067}}, "structure": {"cell": {"a": 7.155, "b": 4.124, "c": 7.253, "beta": 109.06}, "sites": [["Ca", "1a", 0, 0, 0], ["La", "1f", 0, 0.5, 0.5], ["La", "1g", 0.5, 0, 0.5], ["Sc", "1e", 0.5, 0.5, 0], ["Se", "2m", 0.2671, 0, 0.7777], ["Se", "2n", 0.2516, 0.5, 0.2279]], "relaxed_in": "r²SCAN+rVV10", "starting_structure": "a calculated one from the Alexandria database"}, "ground_state": {"method": "r²SCAN+rVV10", "program": "our DFT code", "energy_above_hull_meV_per_atom": 65, "magnetic_order": "none"}, "notes_on_the_results": {"notes": ["Part of La 5d lies far down, among the s bands, which pull its lower mark down to −10.1 eV, and can pull its centre too, which comes out at −3.37 eV, so neither is given as a value.", "Part of Sc 3d lies far down, among the s bands, which pull its lower mark down to −7.8 eV, so that isn't given as a value.", "Within 1.5 eV of the Fermi level the density of states, per eV and atom and averaged over about 0.1 eV, is highest (4.77) at the upper end of that range. Within 1.5 eV of the Fermi level it is lowest (0.034) at the lower end of that range."]}, "run_times": {"this_property": ["Our DFT code, r²SCAN+rVV10 single point with density of states, 2 runs (8 atoms, 270 k-points, 1,600-point k-mesh for the density of states): 39 to 47 s each on 16 vCPUs (AMD EPYC).", "Of these, the runs added for the analysis of the shells (methods run: r²SCAN+rVV10) used 10 vCPU-minutes.", "Of these, the runs added for the analysis of the Fermi level (methods run: r²SCAN+rVV10) used 13 vCPU-minutes.", "A calculation may also rest on runs that weren't added for it."]}}